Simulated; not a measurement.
{"formula": "Fe2NbAl", "space_group": "Fm-3m", "property": "surface energy and band edges", "of": {"face": "(1 1 1)", "terminations": ["Fe, with Al at 0.85 Å beneath it as cut", "Nb, with Fe at 0.85 Å beneath it as cut"]}, "method": {"name": "r²SCAN on a slab, with HSE06 for the band edges that are marked so", "program": "dft", "known_error": "We haven't tested such a face's values against measurement."}, "notes": ["The slab has no spin, so any moment that Fe would take up at the face is left out.", "The surface stress is rough: in our test on one face of a metal, it went from 0.8 to 1.9 N/m with the mesh and the thickness.", "The cut breaks 26.8 Fe–Nb (2.54 Å), 20.1 Fe–Fe (2.94 Å), 20.1 Nb–Al (2.94 Å) and 13.4 Fe–Al (2.54 Å) bonds per nm², for the two new faces together.", "The slab's two sides differ, so its energy and stress are their means, and any pair of numbers is in the order of the terminations.", "The slab is bare and stoichiometric. A learned potential (PET-OMat) chose its cut and starting positions, from which r²SCAN relaxed it, with its middle held. A reconstruction may have been missed.", "The remaining notes are on the crystal's structure and ground state.", "r²SCAN puts the magnetic metals Cr, Fe and Co too low in energy beside many of their compounds, so one that has been made can seem unstable, most of all where that element is among its competing phases.", "In an intermetallic compound, boride, carbide or silicide of a transition metal, the gap in r²SCAN can be too wide as well as too narrow."], "caution": "Some of these results are doubtful; see the notes after them.", "structure": {"cell": {"a": 5.875}, "sites": [["Fe", "8c", 0.25, 0.25, 0.25], ["Nb", "4a", 0, 0, 0], ["Al", "4b", 0.5, 0.5, 0.5]], "relaxed_in": "r²SCAN", "starting_structure": "a calculated one from the Open Quantum Materials Database", "slab": {"atoms": 28, "thickness_A": 23.7, "surface_cell": {"a": 4.15, "b": 4.15, "gamma": 120.0}}}, "values": {"mean_surface_energy_J_per_m2": 3.52, "ionisation_energy_eV": null, "electron_affinity_eV": null, "mean_tensile_surface_stress_averaged_over_directions_N_per_m": 2.8, "outer_atoms_move_out_from_slab_middle_A": [{"Fe": -0.23}, {"Nb": -0.12}]}, "ground_state": {"method": "r²SCAN", "program": "dft", "energy_above_hull_meV_per_atom": 18, "magnetic_order": "none"}, "notes_on_the_results": {"notes": ["Once relaxed, the slab seems to have an electric field inside, which tilts its levels from one face to the other. So its levels are unreliable, and aren't given as values.", "The slab has no gap, because its faces have states of their own or charge passes between them. Moments or a larger reconstruction could open a gap and lower the energy."]}, "run_times": {"this_property": ["The learned potential PET-OMat, first guess at the structure, which DFT may not use (4 atoms): 12 s on 4 vCPUs (AMD EPYC).", "The learned potential PET-OMat, screening and relaxations of candidate slabs, 3 runs (at most 128 atoms): from 31 s (1 face) to 80 s (7 faces) on 16 vCPUs (AMD EPYC), summing to 2.5 min.", "r²SCAN relaxation in a fixed cell, 12 runs (cell with vacuum): from 10 s (20 atoms, 36 k-points, 6 steps) to 72 s (56 atoms, 45 k-points, 2 steps) on 16 vCPUs, summing to 6.3 min.", "r²SCAN single point, 12 runs: from 11 s (40 atoms, 15 k-points, cell with vacuum) to 1.7 min (56 atoms, 91 k-points, cell with vacuum) on 16 vCPUs, summing to 8.8 min.", "r²SCAN single point, 10 runs: from 8 s (4 atoms, 490 k-points) to 66 s (4 atoms, 4,160 k-points) on 4 vCPUs (Intel Xeon), summing to 4.3 min.", "HSE06 single point with band energies (4 atoms, 7×7×7 k-mesh, bands at 1 k-point): 14 s on 16 vCPUs (Intel Xeon).", "r²SCAN single point with band energies (4 atoms, 7×7×7 k-mesh, bands at 1 k-point): 5 s on 4 vCPUs (Intel Xeon).", "r²SCAN single point with band energies (56 atoms, 91 k-points, bands at 26 k-points, cell with vacuum): 2.5 min on 16 vCPUs (Intel Xeon).", "HSE06 single point, 4 runs (cell with vacuum): from 61 s (20 atoms, 25 k-points) to 3.0 min (40 atoms, 15 k-points) on 16 vCPUs (Intel Xeon), summing to 7.2 min.", "Together these used 7.7 vCPU-hours.", "These runs were for 4 cuts of its faces together."]}}